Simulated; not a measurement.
{"formula": "MnPd2Ag", "space_group": "P4/mmm", "property": "magnetic ground state among collinear orders", "method": {"name": "r²SCAN", "program": "dft", "known_error": "On metals of V to Ni other than oxides and halides in our tests, it told rightly whether a magnet has a net moment or is an antiferromagnet in 82 of 96, made strong magnets' net moments 14% too large on average, and gave moments to 13 of 22 that have no magnetic order. Its competing phases and elements may have used any of our builds. Put on one zero, their energies agreed within 0.13 meV per atom in nine of ten, but about one magnetic run in fifty ended in another state."}, "notes": ["The moments are spins alone, and a site's is that within a sphere whose radius is about 0.4 of its atom's shortest bond.", "Plain r²SCAN's moments in the antiferromagnetic metals that we tested were about right where the measured ones are large, but 1 to 2 μB too high where those are about 2 μB or less. Plain r²SCAN also gives moments, small or large, to many metals that have no magnetic order."], "caution": "Some of these results are doubtful; see the notes after them.", "values": {"magnetic_order": "antiferromagnetic", "kind_of_order_is_decided_in_this_method": true, "net_moment_μB_per_formula_unit": 0.0, "site_moments_μB": {"Mn": [4.1, -4.1]}, "list_of_orders": [{"order": "the ground state's order (spins opposed in all of the Mn–Mn pairs at 2.98 Å, none at 4.21 Å and all at 7.01 Å)", "energy_meV_per_magnetic_atom": -95}, {"order": "spins opposed in all of the Mn–Mn pairs at 2.98 Å, none at 4.21 Å and none at 7.01 Å", "energy_meV_per_magnetic_atom": -72}, {"order": "spins opposed in half of the Mn–Mn pairs at 2.98 Å, half at 4.21 Å and none at 7.01 Å", "energy_meV_per_magnetic_atom": -51}, {"order": "spins opposed in half of the Mn–Mn pairs at 2.98 Å, all at 4.21 Å and none at 7.01 Å", "energy_meV_per_magnetic_atom": -29}, {"order": "parallel spins", "energy_meV_per_magnetic_atom": 0}]}, "structure": {"cell": {"a": 2.916, "c": 7.256}, "sites": [["Mn", "1a", 0, 0, 0], ["Pd", "2h", 0.5, 0.5, 0.2316], ["Ag", "1b", 0, 0, 0.5]], "relaxed_in": "r²SCAN", "starting_structure": "a calculated one from the Alexandria database"}, "ground_state": {"method": "r²SCAN", "program": "dft", "energy_above_hull_meV_per_atom": 7}, "notes_on_the_results": {"notes": ["By their coarse meshes of k-points, the list's energies can be several meV off.", "Spins are opposed in all of the Mn–Mn pairs at 2.92 Å and in none at 4.12 Å. The spins form alternating (111) layers, 2.0 Å apart.", "This is the lowest state found from eight collinear starts. The list's distances and energies, per Mn, are from rougher runs with fewer k-points, on the structure relaxed from parallel spins. With the two compared states relaxed and with the full k-points, this state lies 114 meV per Mn below parallel spins. The list leaves out further states, from −25 up."]}}